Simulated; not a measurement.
{"formula": "Ti2V5Mo4", "space_group": "C2/m", "property": "optical response and colour of a metal", "method": {"name": "r²SCAN", "program": "dft", "known_error": "In our tests on 21 metals, its reflectance near 633 nm missed the measured one by 4 percentage points in the median, but by 19 to 28 in copper, TiN and AuAl₂, and in an earlier test by 38 in VN."}, "notes": ["The spectrum is that of independent particles, without local fields or spin–orbit coupling. The free electrons' damping isn't calculated, but taken as 0.1 eV. The transitions between bands are smeared by 0.1 eV, and their lifetimes, which would smooth peaks and dips, are left out.", "A reflectance is a flat surface's at normal incidence, and the colour is that of its mirror reflection in daylight. They and ε are means over polarisations. The film is free-standing and has that mean ε, and the sunlight is AM1.5G. The sphere is far smaller than the wavelength, and a value for a range is a mean over photon energy. The dip is the lowest clear local minimum from 390 to 750 nm, and its place is only rough.", "The lowest plasmon is taken as the first energy at which ε₁ rises through zero with an ε₂ under 2, or under 5 if that zero is sharp. The strongest peak of energy loss can lie far higher. Over 8 eV ε₁ often grazes zero, so the plasmon can be many eV wide, and another zero could have counted. Its energy hasn't been tested against measurement."], "structure": {"cell": {"a": 15.464, "b": 3.092, "c": 7.047, "beta": 107.25}, "sites": [["Ti", "4i", 0.0908, 0, 0.4574], ["V", "2a", 0, 0, 0], ["V", "4i", 0.1812, 0, 0.9106], ["V", "4i", 0.2651, 0, 0.3536], ["Mo", "4i", 0.3604, 0, 0.815], ["Mo", "4i", 0.4479, 0, 0.2599]], "relaxed_in": "r²SCAN", "starting_structure": "a calculated one from the Alexandria database"}, "values": {"unscreened_plasma_energy_of_free_electrons_eV": 5.14, "least_unscreened_plasma_energy_over_polarisations_eV": 4.24, "polarisation_of_plasmon_and_onset": "in the direction in which the crystal conducts best", "lowest_plasmon_eV": 10.97, "interband_onset_eV": null, "reflectance_percent": {"450 nm": 55, "550 nm": 59, "633 nm": 61, "650 nm": 61}, "permittivity_at_633_nm": {"ε1": -3.5, "ε2": 28}, "dip_in_reflectance": {"wavelength_nm": 390, "reflectance_percent": 54}, "interband_ε2": {"0.5 eV": 116, "0.75 eV": 63, "1 eV": 42, "1.25 eV": 34, "1.5 eV": 30, "2 eV": 28, "3 eV": 21, "5 eV": 13}, "plasmonic_quality_−ε1/ε2_at_633_nm": 0.12, "colour_CIELAB": {"L*": 82, "a*": 0, "b*": 4, "C*": 4}, "sunlight_absorbed_by_an_opaque_piece_percent": 34, "daylight_through_a_10_nm_film_percent": 16, "width_of_hyperbolic_range_eV": 0.0, "absorption_of_a_small_sphere_in_water_um2_per_um3": {"400 to 700 nm": 11, "700 to 1350 nm": 4.0}, "mean_interband_ε2_from_800_to_2500_nm": 51}, "ground_state": {"method": "r²SCAN", "program": "dft", "energy_above_hull_meV_per_atom": 45, "magnetic_order": "none"}, "notes_on_the_results": {"notes": ["The free electrons' plasma energy is 5.14 eV (6.2 along b, 4.8 at 3° from c and 4.2 nearly perpendicular to the bc plane). The plasmon is given for light polarised in the direction in which the crystal conducts best. That polarisation's ε₁ first rises through zero at 2.92 eV, but with an ε₂ of 21 that is too damped to count as a plasmon. The lowest zero that is sharp, or has little loss, is the plasmon at 10.97 eV.", "Up to 8 eV, the mean ε₂ of the transitions between bands has a local peak of 4.3 at 7.7 eV. For light polarised in the direction in which the crystal conducts best, the ε₂ of the transitions between bands is already over 1 at 0.3 eV, the lowest energy that is looked at, so no onset is given. A clear window, in which it stays under 1 just above the plasmon, is looked for only where the plasmon lies under 5 eV.", "At 633 nm, depending on the polarisation, the reflectance runs from 58 to 63%, a contrast of 5 points.", "The absorption of a small sphere of it in water has no strong, clear peak between 0.5 and 5 eV, but rises to 29 μm² per μm³ by 5 eV. The sphere's plasmon needs ε₁ near −3.5 and a small ε₂.", "From 3.50 eV to 3.72 eV, ε₁ is negative for one polarisation and positive for another, and that is the widest of several such stretches. But to count as hyperbolic it has to be larger in size than ε₂ in both, and no such range is 0.05 eV wide. Within that stretch it comes nearest at 3.61 eV, where ε is −1.5 + 24i along b and 1.5 + 25i at 30° from a."]}, "run_times": {"this_property": ["r²SCAN single point with independent-particle optics (11 atoms, 405 k-points, 181 bands, k·p interpolation between the k-points): 64 s on 16 vCPUs (AMD EPYC)."]}}